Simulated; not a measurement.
{"formula": "CaBiFe2O6", "space_group": "R3", "property": "relaxed structure and formation energy", "method": {"name": "r²SCAN+U (U = 2.5 eV on Fe)", "program": "dft", "known_error": "On oxides and halides with a U in our tests, it missed measured formation enthalpies by 0.03 eV per atom and volumes by 1% on average. Its competing phases and elements may have used any of our builds. Put on one zero, their energies agreed within 0.13 meV per atom in nine of ten, but about one magnetic run in fifty ended in another state."}, "notes": ["A learned potential took the relaxation's first steps, and DFT finished it. No distortion of lower symmetry was looked for, except any that an order of spins or orbitals brings, so the crystal may be unstable against one.", "The values with spin–orbit coupling rest on a further run, with no atom moved and the spins started along c. All the others leave it out. In our tests on four compounds of Pb, formation energies lay 0.12 eV per atom below measured enthalpies on average without the coupling, and 0.03 below with it.", "The hull is built from a list of measured and predicted phases of these elements, in the same method. Most of those were relaxed by a learned potential and then loosely by DFT, which in a few left the potential's cell as it was.", "The energies of the metals with a U, and of O₂, F₂ and Cl₂, each have a shift that is fitted to measured formation enthalpies.", "The states at the Fermi level are averaged over about 0.1 eV.", "A label such as Fe1 counts that element's sites, in the structure's order.", "The formation energy is relative to fcc Ca, rhombohedral Bi, Fe's fitted energy and O₂'s fitted energy.", "r²SCAN+U can choose the wrong magnetic order, or give one to a crystal that really has none."], "caution": "Some of these results are doubtful; see the notes after them.", "values": {"formation_energy_eV_per_atom": -1.866, "energy_above_hull_meV_per_atom": 38, "band_gap_eV": 0.0, "states_at_fermi_level_per_eV_per_atom": 0.06, "unenhanced_sommerfeld_coefficient_mJ_per_K2_per_mol_of_atoms": 0.14, "density_g_per_cm3": 6.34, "volume_Å3_per_atom": 11.96, "magnetic_order": "ferrimagnetic", "kind_of_order_is_decided_in_this_method": true, "net_moment_μB_per_formula_unit": 0.96, "formation_energy_with_spin_orbit_eV_per_atom": -1.819, "band_gap_with_spin_orbit_eV": 0.0, "states_at_fermi_level_with_spin_orbit_per_eV_per_atom": 0.06, "dimensions_of_bonding": 3, "is_polar": true, "nearest_neighbours_Å": {"Fe–O": 1.96, "Bi–O": 2.26, "Ca–O": 2.32}, "neighbours": {"Ca": "6 O (3 at 2.32 and 3 at 2.47 Å) [6 more O at 3.25 Å]", "Bi": "6 O (3 at 2.26 and 3 at 2.27 Å)", "Fe1": "6 O (3 at 1.97 and 3 at 2.09 Å) [FeO₆ octahedron, angles 80 to 97°]", "Fe2": "6 O (3 at 1.96 and 3 at 2.11 Å) [FeO₆ octahedron, angles 84 to 100°]", "O1": "2 Fe at 1.97 and 2.11 Å, 1 Bi at 2.27 Å and 1 Ca at 2.47 Å", "O2": "2 Fe at 1.96 and 2.09 Å, 1 Bi at 2.26 Å and 1 Ca at 2.32 Å"}, "shortest_distances_of_other_pairs_Å": {"Bi–Fe": 3.03, "Ca–Fe": 3.19, "Ca–Bi": 3.82, "Fe–Fe": 3.91}, "lowest_mixture_of_other_formulas": [{"formula": "Fe2O3", "space_group": "R-3c", "share_of_atoms": 0.5, "formation_energy_eV_per_atom": -1.703, "structure_is_from": "the Materials Project"}, {"formula": "CaBiO3", "space_group": "R3", "share_of_atoms": 0.5, "formation_energy_eV_per_atom": -2.104, "structure_is_from": "OQMD"}], "energy_above_that_mixture_meV_per_atom": 38}, "structure": {"cell": {"a": 5.467, "c": 13.859}, "sites": [["Ca", "3a", 0, 0, 0], ["Bi", "3a", 0, 0, 0.4891], ["Fe", "3a", 0, 0, 0.2705], ["Fe", "3a", 0, 0, 0.7699], ["O", "9b", 0.008, 0.404, 0.5333], ["O", "9b", 0.0202, 0.5964, 0.0373]], "relaxed_in": "r²SCAN+U (U = 2.5 eV on Fe)", "before_relaxation": {"source": "a calculated one from the Alexandria database", "space_group": "R3", "cell": {"a": 5.529, "c": 14.07}, "sites": [["Ca", "3a", 0, 0, 0], ["Bi", "3a", 0, 0, 0.4885], ["Fe", "3a", 0, 0, 0.2713], ["Fe", "3a", 0, 0, 0.7718], ["O", "9b", 0.0094, 0.4006, 0.5348], ["O", "9b", 0.0189, 0.6001, 0.0387]]}}, "notes_on_the_results": {"notes": ["Through its 6 O, Ca shares a face with 1 Fe, edges with 3 Fe, and corners with 6 Bi and 3 Fe. Through its 6 O, Bi shares a face with 1 Fe, edges with 3 Fe, and corners with 6 Ca and 3 Fe. Through its 6 O, Fe1 shares a face with 1 Bi, edges with 3 Ca, and corners with 3 Bi and 6 Fe (Fe–O–Fe 147 to 149°). Through its 6 O, Fe2 shares a face with 1 Ca, edges with 3 Bi, and corners with 3 Ca and 6 Fe (Fe–O–Fe 147 to 149°).", "Another structure of this formula, one from the Materials Project in space group I4mm, lies 53 meV per atom above the crystal.", "The Fe ions lie on a symmetry axis and, by a rough count from the net moment, may have their d level partly filled, and no run started from a Jahn–Teller distortion that alternates from ion to ion. So r²SCAN+U could have missed a gap that needs such a distortion, or an order of the orbitals or charges.", "Occupations of the d shells' natural orbitals, out of 1 for each spin, with U = 2.5 eV on Fe: Fe1, majority 1.00, 0.99 × 2, 0.98 × 2 and minority 0.27 × 2, 0.11, 0.10 × 2; Fe2, majority 1.00 × 3, 0.99 × 2 and minority 0.27 × 2, 0.10 × 3.", "The electrons with a U may settle in several states, and this is the lowest that a search found in this cell.", "It has no gap, as the valence and conduction bands overlap, by at least 0.30 eV.", "With spin–orbit coupling it has no gap, as the valence and conduction bands, of both spins together, overlap by at least 0.28 eV. Without it there is none, as they overlap by at least 0.30 eV. The two overlaps come from different k-points, so a change in them needn't all be the coupling's.", "The crystal comes out as a metal with its U, which suits insulators: a U favours moments, and an order of charges or orbitals that would open a gap can be missed."]}, "run_times": {"relaxation_and_ground_state": ["The learned potential PET-OMat, first guess at the structure, which DFT may not use (10 atoms): 7 s on 4 vCPUs (Intel Xeon).", "r²SCAN+U single point, 9 runs (10 atoms): from 10 s (50 k-points, spin-polarised, light settings) to 37 s (6×6×6 k-mesh, spin-polarised, light settings) on 4 vCPUs (AMD EPYC), summing to 2.8 min.", "r²SCAN+U single point, 8 runs (spin-polarised): from 10 s (20 atoms, 81 k-points, light settings) to 37 s (10 atoms, 9×9×9 k-mesh) on 16 vCPUs, summing to 2.8 min.", "r²SCAN+U search for the lowest filling of the orbitals, 2 runs (10 atoms, 3×3×3 k-mesh, spin-polarised, light settings): 11 to 18 s each on 4 vCPUs (AMD EPYC).", "r²SCAN+U relaxation, 2 runs (10 atoms, 7×7×7 k-mesh, spin-polarised): 23 s (6 steps) and 23 s (7 steps) on 16 vCPUs (AMD EPYC).", "r²SCAN+U single point with band energies, 4 runs (10 atoms, 9×9×9 k-mesh, spin-polarised): from 18 s (bands at 24 k-points) to 1.9 min (bands at 1,171 k-points) on 16 vCPUs (AMD EPYC), summing to 3.1 min.", "r²SCAN+U single point with density of states (10 atoms, 196 k-points, 1,568-point k-mesh for the density of states, spin-polarised): 22 s on 16 vCPUs (AMD EPYC).", "r²SCAN+U+SOC single point with density of states (10 atoms, 196 k-points, 1,568-point k-mesh for the density of states): 2.7 min on 16 vCPUs (AMD EPYC).", "r²SCAN+U+SOC single point with band energies (10 atoms, 196 k-points, bands at 16 k-points): 69 s on 16 vCPUs (AMD EPYC).", "Together these used 3.1 vCPU-hours."]}}